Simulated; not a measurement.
{"formula": "(C6H10N2)Br2", "space_group": "P-1", "property": "Bader charges", "method": {"name": "r²SCAN+rVV10, with Bader's analysis of the density", "program": "our DFT code", "known_error": "In our tests on over 100 crystals, our DFT code's and VASP's mean charges of an element differed by 0.01 e in the median, and by about 0.3 e at most, in perchlorates, where our DFT code's match a calculation with all the electrons."}, "notes": ["Sites are numbered by element in the order of the structure's list, and are given only where an element's atoms differ by 0.05 e or more.", "A Bader charge is not an oxidation state: in a salt it's usually smaller, and in an alloy it also counts how the atoms share the space.", "Our own script averages the atoms' charges, and gives any maximum of the density on a bond between two like atoms of a non-metal or metalloid to those atoms.", "The remaining notes are on the crystal's structure and ground state.", "In a crystal of molecules, the gap in r²SCAN+rVV10 was typically 35 to 45% narrower than by G₀W₀ in our tests."], "values": {"mean_charges_e": {"C": 0.08, "H": 0.33, "N": -1.18, "Br": -0.73}, "charges_of_unlike_sites_e": {"C1": -0.01, "C2": 0.01, "C3": 0.26, "H1": 0.11, "H2": 0.1, "H3": 0.48, "H4": 0.48, "H5": 0.48}, "mean_basin_volumes_Å3": {"C": 10.6, "H": 4.1, "N": 12.8, "Br": 39.1}}, "structure": {"cell": {"a": 4.445, "b": 6.086, "c": 8.5, "alpha": 103.7, "beta": 103.68, "gamma": 101.77}, "sites": [["C", "2i", 0.057, 0.2201, 0.1157], ["C", "2i", 0.177, 0.8447, 0.0403], ["C", "2i", 0.2296, 0.0639, 0.1535], ["H", "2i", 0.1042, 0.391, 0.2065], ["H", "2i", 0.3161, 0.7261, 0.0731], ["H", "2i", 0.3693, 0.1653, 0.4173], ["H", "2i", 0.3664, 0.7023, 0.6619], ["H", "2i", 0.4017, 0.9882, 0.6689], ["N", "2i", 0.4728, 0.136, 0.3182], ["Br", "2i", 0.1919, 0.3063, 0.6393]], "relaxed_in": "r²SCAN+rVV10", "starting_structure": "a measured one from the Crystallography Open Database"}, "ground_state": {"method": "r²SCAN+rVV10", "program": "our DFT code", "energy_above_hull_meV_per_atom": 145, "magnetic_order": "none"}, "notes_on_the_results": {"notes": ["The remaining notes are on the crystal's structure and ground state.", "An estimate puts this formula's other structure higher. It rests on a stored DFT result in our DFT code's r²SCAN+D4, shifted by a fit to the scale of our DFT code's r²SCAN+rVV10. Only the shift depends on a structure that a learned potential relaxed."]}, "run_times": {"this_property": ["Our DFT code, r²SCAN+rVV10 single point with Bader charges (20 atoms, 216 k-points): 11 s on 16 vCPUs (AMD EPYC)."]}}